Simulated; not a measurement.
{"material": "AlN with La on 16.7% of the cation sites, as a (0001) film at -2% biaxial strain", "series": ["AlN with 8 X on cation sites, in a cell of 48 formula units, as a film at -2% strain: the element X changes", "AlN with n La on cation sites, in a cell of 48 formula units, as a film at -2% strain: the number n changes", "AlN with 8 La on cation sites, in a cell of 48 formula units, as a film: the strain changes", "Wurtzites with 8 La on cation sites, in a cell of 48 formula units, as a film at -2% strain: the host changes"], "method": "Plane-wave PAW DFT in our DFT code, with static nuclei, in a neutral periodic cell of 48 formula units, Al40La8N48. Structures were searched with the learned potential PET-MAD, which also proposed the steps, and relaxed on r²SCAN+rVV10's forces at the k-point (¼, ¼, ¼). Values in r²SCAN, PBEsol and LDA are each relaxed again in that functional, on its own lattice, and HSE06's are single points on the r²SCAN+rVV10 structures. Energies, gaps and charges are taken on four k-points that include Γ, after a search for lower electronic states, which also tries spin in the main method, and in the others if the gap is narrow. A gap is between the last filled and the first empty level there, a defect's included. The smooth cutoff is centred at 570 eV, or 510 eV in HSE06. The film is a bulk cell with no surfaces, whose plane is held at this strain from the same composition's stress-free wurtzite phase (positive is tensile). Its height is free. The cations are in one fixed quasi-random arrangement. Coordinations are Hoppe's effective ones, with their weighted bond lengths. The layered structure is the wurtzite's own cell, relaxed with each column's mean buckling held at zero, so it needn't be a minimum. Two cells' levels are lined up by the mean electrostatic potential at their N atoms. There is no vibrational, surface or interface energy.", "known_errors": ["The checks against measurements give mean differences, for r²SCAN+rVV10 unless another method is named. Our marks were set beforehand. A value's is in brackets, and changes between compositions or stresses have to be within 50% of their size, with 80% going the right way.", "The lattice constant a, against AlScN and GaScN films: 0.8% off on 13 values (mark 1%); the changes are 31% off; 9 of 9 go the right way. This met our marks.", "The ratio c/a, against AlScN, AlBN, GaScN and ZnMgO films: 0.9% off on 20 values (mark 1.5%); the changes are 33% off; 12 of 12 go the right way. This met our marks.", "The HSE06 gap, against AlScN, AlBN, AlYN and ZnMgO films: 12% off on 13 values (mark 10%); the changes are 39% off; 7 of 8 go the right way. This missed our marks.", "The dopant's share past which rock salt is lower than wurtzite, against where it first appears in films: 33% off on 4 values (mark 25%). This missed our marks. It's 49% against 35 to 40% in AlScN, 37% against 58% in ZnMgO, and 19% against 30% in AlCrN.", "Other dopants weren't checked, nor the effects of vacancies or strain.", "VASP's r²SCAN+rVV10 differs by 1% on 7 energies (of 339 meV per formula unit on average).", "In undoped crystals, on 33 energies (of 350 meV per formula unit on average), the differences from the RPA are 3% for r²SCAN+rVV10, 5% for r²SCAN, 9% for PBEsol, 6% for LDA and 4% for HSE06.", "A doped cell's stress-free phases are searched twice, the second time harder. So a lower form may remain.", "Another quasi-random arrangement of the dopants changed 36 energies between phases by 5% on average, and 27 meV per formula unit at most."], "energy_over_the_wurtzite_phase_meV_per_formula_unit": {"layered hexagonal (held flat)": {"r²SCAN+rVV10": 481.0, "r²SCAN": 462.5, "PBEsol": 460.5, "LDA": 476.2, "HSE06": 474.8, "methods_agree_on_the_sign": "yes"}}, "lowest_of_these": {"r²SCAN+rVV10": "wurtzite", "r²SCAN": "wurtzite", "PBEsol": "wurtzite", "LDA": "wurtzite", "HSE06": "wurtzite"}, "changes": {"from": "AlN with La on 16.7% of the cation sites, as a (0001) film at 0% biaxial strain", "the layered hexagonal (held flat) phase's energy over the wurtzite phase's, in meV per formula unit": {"r²SCAN+rVV10": 44.9, "r²SCAN": 34.2, "PBEsol": 50.0, "LDA": 51.8, "HSE06": 43.2, "methods_agree_on_the_sign": "yes"}, "the wurtzite phase's gap, in eV": {"r²SCAN+rVV10": 0.0, "r²SCAN": 0.0, "PBEsol": -0.01, "LDA": -0.01, "HSE06": 0.01, "methods_agree_on_the_sign": "too close to tell"}, "the wurtzite phase's last filled and first empty levels, in eV": {"HSE06": [0.06, 0.07]}}, "phases": {"wurtzite": {"search": "PET-MAD relaxed 17 starts, of which 17 kept this phase, and r²SCAN+rVV10 refined 1.", "r²SCAN+rVV10": {"a_A": 3.18, "c_A": 5.262, "c_over_a": 1.655, "mean_u": 0.3766, "least_and_most_buckling_of_a_column_A": [0.14, 0.84], "volume_per_cation_site_A3": 23.05, "by_element": {"Al": {"coordination": 3.9, "bond_A": 1.898, "bader_charge_e": 2.49}, "La": {"coordination": 4.0, "bond_A": 2.32, "bader_charge_e": 1.79}, "N": {"coordination": 3.5, "bond_A": 1.907, "bader_charge_e": -2.37}}, "mean_stress_in_the_plane_GPa": -7.4}, "r²SCAN": {"a_A": 3.186, "c_A": 5.269}, "PBEsol": {"a_A": 3.185, "c_A": 5.262}, "LDA": {"a_A": 3.16, "c_A": 5.222}, "gap_eV": {"r²SCAN+rVV10": 2.82, "r²SCAN": 2.84, "PBEsol": 2.25, "LDA": 2.35, "HSE06": 3.63}}, "layered hexagonal (held flat)": {"r²SCAN+rVV10": {"a_A": 3.18, "c_A": 5.548, "c_over_a": 1.744, "mean_u": 0.5, "least_and_most_buckling_of_a_column_A": [0.0, 0.0], "volume_per_cation_site_A3": 24.3, "by_element": {"Al": {"coordination": 3.5, "bond_A": 1.85, "bader_charge_e": 2.48}, "La": {"coordination": 3.8, "bond_A": 2.331, "bader_charge_e": 1.82}, "N": {"coordination": 3.0, "bond_A": 1.854, "bader_charge_e": -2.37}}, "mean_stress_in_the_plane_GPa": -10.6}, "r²SCAN": {"a_A": 3.186, "c_A": 5.729}, "PBEsol": {"a_A": 3.185, "c_A": 5.496}, "LDA": {"a_A": 3.16, "c_A": 5.432}, "gap_eV": {"r²SCAN+rVV10": 1.94, "r²SCAN": 2.0, "PBEsol": 1.49, "LDA": 1.58, "HSE06": 2.59}, "last_filled_and_first_empty_levels'_shifts_from_the_wurtzite_phase_eV": {"HSE06": [0.28, -0.76]}}}, "r²SCAN+rVV10_structure_of_the_wurtzite_phase": {"cell_A": [[9.541, 0.0, 0.0], [0.0, 11.017, 0.0], [0.0, 0.0, 10.524]], "fractional_positions": {"Al": "0.0040 0.9992 0.9951; 0.1601 0.2466 0.9946; 0.9943 0.1603 0.2390; 0.1605 0.4066 0.2397; 0.9897 0.9996 0.4968; 0.1492 0.2532 0.4889; 0.9945 0.1658 0.7466; 0.1598 0.4061 0.7533; 0.0101 0.5040 0.9915; 0.1600 0.7532 0.0069; 0.0071 0.6772 0.2426; 0.1573 0.9284 0.2421; 0.9947 0.5010 0.5115; 0.1449 0.7618 0.5012; 0.9921 0.6695 0.7496; 0.1477 0.9225 0.7565; 0.3272 0.9976 0.9943; 0.4983 0.2505 0.0076; 0.3269 0.1782 0.2404; 0.5116 0.3974 0.2392; 0.5088 0.2446 0.4856; 0.3246 0.1555 0.7520; 0.3279 0.4881 0.0196; 0.4975 0.7514 0.9958; 0.5028 0.9321 0.2555; 0.5117 0.7563 0.5213; 0.5019 0.9207 0.7531; 0.8300 0.2540 0.9853; 0.6730 0.1589 0.2582; 0.6765 0.9936 0.4949; 0.8325 0.2464 0.5121; 0.6654 0.1573 0.7369; 0.8426 0.4198 0.7488; 0.6676 0.5033 0.0006; 0.8491 0.7502 0.9893; 0.8492 0.9200 0.2579; 0.6789 0.4989 0.5195; 0.8349 0.7465 0.5138; 0.6773 0.6740 0.7536; 0.8408 0.9146 0.7417", "La": "0.3294 0.0065 0.4990; 0.5103 0.3903 0.7613; 0.3354 0.6737 0.2472; 0.3328 0.4900 0.4769; 0.3183 0.6774 0.7552; 0.6721 0.0006 0.0075; 0.8466 0.4108 0.2620; 0.6726 0.6856 0.2580", "N": "0.9976 0.0045 0.1782; 0.1527 0.2456 0.1767; 0.9897 0.1626 0.4307; 0.1174 0.4061 0.4157; 0.9955 0.0081 0.6802; 0.1602 0.2431 0.6822; 0.9965 0.1642 0.9300; 0.1672 0.4097 0.9373; 0.0354 0.5225 0.1689; 0.1494 0.7734 0.1808; 0.9925 0.6613 0.4332; 0.1321 0.9125 0.4183; 0.0076 0.5030 0.6949; 0.1226 0.7732 0.6772; 0.0093 0.6652 0.9294; 0.1641 0.9154 0.9406; 0.3304 0.0094 0.1954; 0.5088 0.2315 0.1865; 0.3267 0.2113 0.4166; 0.5490 0.4024 0.4247; 0.3218 0.9897 0.7179; 0.4890 0.2011 0.6589; 0.3321 0.1683 0.9393; 0.4961 0.4172 0.9750; 0.3361 0.4602 0.2011; 0.5030 0.7941 0.1620; 0.3287 0.7053 0.4869; 0.5265 0.9025 0.4314; 0.3140 0.4800 0.6901; 0.5275 0.7647 0.6954; 0.3286 0.6575 0.9898; 0.4748 0.9056 0.9262; 0.6784 0.9966 0.2272; 0.8263 0.2211 0.1652; 0.6756 0.1611 0.4409; 0.8363 0.4123 0.4840; 0.6730 0.9948 0.6885; 0.8298 0.2493 0.6932; 0.6557 0.1977 0.9127; 0.8391 0.4220 0.9399; 0.6518 0.4954 0.1745; 0.8639 0.7697 0.1686; 0.6676 0.6614 0.4772; 0.8361 0.9064 0.4431; 0.6898 0.5135 0.6983; 0.8357 0.7515 0.6921; 0.6709 0.6710 0.9422; 0.8631 0.9059 0.9184"}}, "run_times": ["one phase's search with PET-MAD, and its r²SCAN+rVV10 relaxations in our DFT code (96 atoms): 182 s on 4 vCPUs (AMD EPYC).", "one phase's search with PET-MAD, and its r²SCAN+rVV10 relaxations in our DFT code (96 atoms): 133 s on 8 vCPUs (AMD EPYC).", "one phase's r²SCAN+rVV10 relaxations in our DFT code as a clamped film, with starts and steps from PET-MAD (96 atoms): 183 s on 8 vCPUs (Intel Xeon).", "one route's r²SCAN+rVV10 relaxations and elastic bands in our DFT code, with starts and steps from PET-MAD (96 atoms): 6,069 s on 8 vCPUs (Intel Xeon).", "r²SCAN+rVV10 single points in our DFT code, with a search for lower electronic states and Bader charges (96 atoms): 605 s on 8 vCPUs (Intel Xeon).", "the phases, bands and saddle relaxed again in r²SCAN, in our DFT code, with steps from PET-MAD (96 atoms): 583 s on 8 vCPUs (AMD EPYC).", "r²SCAN single points in our DFT code, with a search for lower electronic states (96 atoms): 96 s on 8 vCPUs (Intel Xeon).", "the phases, bands and saddle relaxed again in PBEsol, in our DFT code, with steps from PET-MAD (96 atoms): 1,096 s on 8 vCPUs (Intel Xeon).", "PBEsol single points in our DFT code, with a search for lower electronic states (96 atoms): 74 s on 8 vCPUs (Intel Xeon).", "the phases, bands and saddle relaxed again in LDA, in our DFT code, with steps from PET-MAD (96 atoms): 1,084 s on 8 vCPUs (Intel Xeon).", "LDA single points in our DFT code, with a search for lower electronic states (96 atoms): 85 s on 8 vCPUs (Intel Xeon).", "HSE06 single points in our DFT code, with a search for lower electronic states (96 atoms): 1,355 s on 16 vCPUs (Intel Xeon Platinum 8259CL)."]}